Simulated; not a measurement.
{"formula": "C10H8BrNO2", "space_group": "P-1", "property": "band gap", "method": {"name": "HSE06, without phonons or spin–orbit coupling, but for the values that name the coupling", "program": "dft", "known_error": ""}, "notes": ["Coordinates of k are in the reciprocal axes of the conventional cell."], "values": {"band_gap_eV": 3.78, "gap_type": "direct", "valence_top_at": "zone-boundary point k = (0.5, 0, −0.5)", "conduction_bottom_at": "zone-boundary point k = (0.5, 0, −0.5)", "least_direct_gap_eV": 3.78, "band_gap_with_spin_orbit_eV": 3.78}, "structure": {"cell": {"a": 5.573, "b": 9.665, "c": 9.687, "alpha": 116.5, "beta": 92.76, "gamma": 100.35}, "sites": [["C", "2i", 0.0261, 0.2775, 0.2109], ["C", "2i", 0.0203, 0.1866, 0.732], ["C", "2i", 0.0444, 0.4417, 0.7278], ["C", "2i", 0.0557, 0.6722, 0.2234], ["C", "2i", 0.0736, 0.4285, 0.201], ["C", "2i", 0.1958, 0.156, 0.6321], ["C", "2i", 0.2048, 0.8419, 0.8879], ["C", "2i", 0.2193, 0.4086, 0.625], ["C", "2i", 0.2367, 0.4685, 0.116], ["C", "2i", 0.2869, 0.2654, 0.5791], ["H", "2i", 0.0114, 0.2965, 0.3305], ["H", "2i", 0.0557, 0.8984, 0.2285], ["H", "2i", 0.1791, 0.218, 0.1788], ["H", "2i", 0.2591, 0.047, 0.593], ["H", "2i", 0.3038, 0.6636, 0.0647], ["H", "2i", 0.2986, 0.4916, 0.5836], ["H", "2i", 0.3578, 0.4007, 0.0446], ["H", "2i", 0.391, 0.0513, 0.9403], ["O", "2i", 0.2292, 0.976, 0.88], ["O", "2i", 0.3576, 0.8184, 0.9666], ["N", "2i", 0.2279, 0.6146, 0.13], ["Br", "2i", 0.4846, 0.7916, 0.5669]], "relaxed_in": "r²SCAN+rVV10", "starting_structure": "a measured one from the Crystallography Open Database"}, "ground_state": {"method": "r²SCAN+rVV10", "program": "dft", "energy_above_hull_meV_per_atom": 243, "band_gap_eV": 3.02, "magnetic_order": "none"}, "notes_on_the_results": {"notes": ["The conduction bands are as low at a point near k = (0.41, 0.3, −0.59), to within 0.01 eV.", "Spin–orbit coupling doesn't change the gap in r²SCAN on this structure, and so is taken not to change HSE06's.", "The remaining notes are on the crystal's structure and ground state.", "Its volume ends 6% smaller than in the measured structure from which it began. The calculation leaves out thermal and zero-point expansion."]}, "run_times": {"this_property": ["HSE06 single point with band energies (44 atoms, 12 k-points, bands at 5 k-points): 27 s on 16 vCPUs (AMD EPYC).", "r²SCAN single point, 2 runs (44 atoms): 8 s (36 k-points) and 17 s (96 k-points) on 16 vCPUs (AMD EPYC).", "r²SCAN single point with band energies, 2 runs (44 atoms, 36 k-points): 8 s (bands at 23 k-points) and 17 s (bands at 68 k-points) on 16 vCPUs (AMD EPYC).", "r²SCAN+SOC single point with band energies (44 atoms, 36 k-points, with a search for the band edges over many further k-points): 34 s on 16 vCPUs (AMD EPYC).", "Together these used 30 vCPU-minutes.", "Of these, the runs added for a study of the band edges with spin–orbit coupling (methods run: r²SCAN, r²SCAN+SOC) used 22 vCPU-minutes.", "A calculation may also rest on runs that weren't added for it."]}}